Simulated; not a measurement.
{"material": "amorphous Er₀.₆Nb₀.₄O₁.₉ on GaN", "family": "amorphous insulators on GaN and silicon carbide", "design": {"channel": "GaN", "host": "Er", "guest": "Nb", "share": 0.4, "nitrogen": 0}, "what": "one cell of amorphous Er₀.₆Nb₀.₄O₁.₉", "formula": "Er20Nb14O65", "method": "Quenched from the melt with the learned potential PET-MAD, which also gave the vibrations, and relaxed with its cell in r²SCAN (our DFT code). The gap with vibrations is from one snapshot, so its difference from the gap at rest is noisy. A gap is at Γ. It passes over one filled level for every 20 anions, and up to as many empty ones that are spread over fewer than ten atoms. The optical permittivity is from r²SCAN in VASP.", "check_against_measurements": {"summary": "Barriers for holes were compared with 18 photoemission values from three groups, mostly of simple oxides on GaN. A change of insulator within one group's values was 0.63 eV off, against 1.03 eV for predicting no change, but among the metal oxides alone it was hardly better than predicting no change. Barriers for electrons failed the same check (1.6 eV off, no better than no change), and oxynitrides, the interface's own dipole and the other properties are unchecked.", "properties": {"barrier for holes": {"bar": "missed, with an error in a change of 0.63 eV, where 0.5 was allowed and predicting no change gives 1.03", "least_change_taken_as_resolved": "0.65 eV"}}, "failed": {"barrier for electrons": "an error in a change of 1.63 eV, against a bar of 0.50 and 1.60 for predicting no change"}}, "known_limit": "Against 12 measured cases on GaN and SiC, ten of this method's conduction edges were within about 0.8 eV, as often high as low. MgO's was about 3 eV too low, and that of an oxide of Al and Ti 1.5 eV too high. So a change in the barrier for electrons between insulators was no better than predicting none. Where our DFT code holds a lanthanide's 4f shell in the core, it uses pslibrary's PAW files with an added f projector. That projector was set by agreement with VASP, so a repeat in VASP isn't wholly independent.", "caveats": ["The learned potential treated Er as Y. DFT has Er with its 4f shell in the core, so the edges leave out any 4f levels.", "By our own rule, a cell is partly crystallised if its cations' strongest Bragg peak is over half a perfect crystal's. Glassy ones have 0.15 to 0.4 of it, and some lie between.", "The hybrid's gaps of these glasses can miss those of real films by about 2 eV either way. Silica's is 9.9 eV against a measured 8.9 (Afanas'ev and Stesmans, 2000), and MgO's barriers on GaN are 2.3 eV for holes and 0.1 for electrons, against a measured 1.2 and 2.8 (Supardan and colleagues, 2019)."], "quench_ps": 14.1, "partly_crystallised": false, "density_g_cm3": 6.271, "optical_permittivity_zz": 3.774, "gap_ev": {"r2scan": 4.024, "hse06": 5.094, "dielectric_dependent_pbe0": 6.002, "dielectric_dependent_pbe0_with_vibrations": 5.617}, "cations": {"Er": {"anions_around": 6.65, "median_bond_angstrom": 2.283}, "Nb": {"anions_around": 5.214, "median_bond_angstrom": 1.925}}, "largest_force_left_ev_angstrom": 0.04, "structure_from_learned_potential": {"lattice_angstrom": [[11.517, 0.0, 0.0], [0.0, 11.517, 0.0], [0.0, 0.0, 11.517]], "sites_fractional": [["O", 0.3704, 0.6143, 0.1417], ["Er", 0.1498, 0.5113, 0.401], ["Er", 0.6871, 0.6618, 0.2545], ["Er", 0.9615, 0.699, 0.6087], ["O", 0.6481, 0.5872, 0.0815], ["O", 0.4165, 0.8021, 0.971], ["O", 0.9524, 0.8102, 0.4415], ["Er", 0.6894, 0.4058, 0.0434], ["Er", 0.2017, 0.5725, 0.7278], ["Nb", 0.4623, 0.1995, 0.0347], ["O", 0.077, 0.8235, 0.0083], ["O", 0.8466, 0.3828, 0.4797], ["Er", 0.2939, 0.284, 0.5647], ["Nb", 0.1055, 0.8333, 0.3976], ["O", 0.6856, 0.8313, 0.3696], ["O", 0.8137, 0.091, 0.7398], ["O", 0.3495, 0.6835, 0.6852], ["O", 0.8295, 0.7573, 0.7561], ["Er", 0.088, 0.0127, 0.1052], ["O", 0.7278, 0.4705, 0.2595], ["Nb", 0.5215, 0.6616, 0.0108], ["Er", 0.4112, 0.1053, 0.7819], ["O", 0.1527, 0.9941, 0.4489], ["O", 0.5373, 0.7589, 0.164], ["O", 0.8852, 0.5272, 0.7099], ["O", 0.5955, 0.7073, 0.8734], ["O", 0.4004, 0.1214, 0.1714], ["O", 0.3538, 0.2513, 0.3864], ["O", 0.7454, 0.4715, 0.8841], ["Er", 0.0101, 0.6985, 0.1538], ["O", 0.0067, 0.9385, 0.6612], ["O", 0.1236, 0.322, 0.4859], ["Nb", 0.8445, 0.3809, 0.3242], ["O", 0.0717, 0.5508, 0.5675], ["O", 0.568, 0.7392, 0.6222], ["O", 0.2375, 0.147, 0.698], ["O", 0.5352, 0.6537, 0.3821], ["Er", 0.277, 0.4855, 0.0316], ["O", 0.9797, 0.1757, 0.5927], ["O", 0.8427, 0.7473, 0.2077], ["O", 0.8938, 0.9431, 0.9125], ["O", 0.1975, 0.3901, 0.2457], ["Nb", 0.939, 0.7879, 0.8713], ["O", 0.3094, 0.463, 0.595], ["O", 0.6627, 0.0059, 0.194], ["O", 0.1297, 0.6915, 0.3104], ["Er", 0.4539, 0.8063, 0.7649], ["O", 0.9741, 0.4952, 0.2848], ["O", 0.3555, 0.8403, 0.2894], ["Er", 0.2076, 0.9511, 0.6336], ["O", 0.7832, 0.1704, 0.9904], ["O", 0.6093, 0.2394, 0.1121], ["Nb", 0.4624, 0.3988, 0.8011], ["O", 0.3054, 0.4221, 0.837], ["O", 0.9436, 0.267, 0.8269], ["O", 0.0398, 0.8923, 0.2433], ["O", 0.4626, 0.5229, 0.95], ["O", 0.1603, 0.7824, 0.5437], ["O", 0.0527, 0.1034, 0.9374], ["Er", 0.0491, 0.1581, 0.4031], ["O", 0.2396, 0.6496, 0.9239], ["O", 0.9796, 0.2797, 0.2654], ["O", 0.8941, 0.0446, 0.4337], ["O", 0.2534, 0.8908, 0.819], ["O", 0.2632, 0.9298, 0.0738], ["Er", 0.1513, 0.2506, 0.8539], ["Nb", 0.7458, 0.134, 0.1566], ["Nb", 0.0382, 0.3885, 0.1467], ["Nb", 0.2941, 0.2492, 0.2408], ["O", 0.3787, 0.3337, 0.1173], ["Er", 0.9342, 0.4749, 0.8901], ["Nb", 0.4018, 0.6893, 0.2856], ["O", 0.7639, 0.234, 0.285], ["Er", 0.4487, 0.9319, 0.1304], ["O", 0.7778, 0.6654, 0.538], ["Er", 0.8467, 0.9152, 0.293], ["O", 0.4066, 0.9609, 0.6676], ["Er", 0.4416, 0.592, 0.553], ["O", 0.0599, 0.7222, 0.7774], ["O", 0.3307, 0.2013, 0.9266], ["Er", 0.9798, 0.3786, 0.6238], ["O", 0.5432, 0.311, 0.9137], ["O", 0.7551, 0.9261, 0.5871], ["O", 0.8897, 0.3916, 0.0721], ["O", 0.0894, 0.5365, 0.083], ["O", 0.1696, 0.1439, 0.2352], ["O", 0.3214, 0.5995, 0.3967], ["Nb", 0.892, 0.1187, 0.8827], ["O", 0.498, 0.0534, 0.9666], ["O", 0.135, 0.3248, 0.031], ["O", 0.4486, 0.2716, 0.696], ["Nb", 0.6883, 0.7962, 0.5254], ["Nb", 0.2373, 0.8112, 0.9548], ["Er", 0.712, 0.597, 0.7475], ["O", 0.5443, 0.5002, 0.7023], ["O", 0.0915, 0.4218, 0.7801], ["O", 0.8945, 0.0603, 0.1656], ["O", 0.9088, 0.6643, 0.9697], ["Nb", 0.8954, 0.0358, 0.6027]]}, "structure_after_r2scan": {"lattice_angstrom": [[11.785, -0.054, -0.143], [-0.054, 11.235, -0.065], [-0.143, -0.065, 11.373]], "sites_fractional": [["O", 0.3719, 0.6211, 0.1319], ["Er", 0.1635, 0.5124, 0.4126], ["Er", 0.6862, 0.6584, 0.2402], ["Er", 0.9481, 0.6865, 0.6146], ["O", 0.634, 0.5709, 0.0717], ["O", 0.4112, 0.8059, 0.9589], ["O", 0.9407, 0.7977, 0.4482], ["Er", 0.7096, 0.3978, 0.0429], ["Er", 0.1974, 0.5769, 0.7205], ["Nb", 0.4631, 0.2137, 0.0412], ["O", 0.0791, 0.8154, 0.0177], ["O", 0.8558, 0.393, 0.4754], ["Er", 0.2869, 0.2842, 0.5696], ["Nb", 0.0912, 0.8293, 0.412], ["O", 0.6927, 0.8222, 0.3622], ["O", 0.8222, 0.0877, 0.7464], ["O", 0.352, 0.6764, 0.6869], ["O", 0.8274, 0.7505, 0.7684], ["Er", 0.086, 0.0026, 0.1082], ["O", 0.7443, 0.4732, 0.2424], ["Nb", 0.5201, 0.6644, 0.0023], ["Er", 0.4022, 0.1111, 0.7883], ["O", 0.1445, 0.9943, 0.456], ["O", 0.5453, 0.7628, 0.1504], ["O", 0.8826, 0.5202, 0.7058], ["O", 0.5941, 0.7084, 0.8651], ["O", 0.403, 0.1234, 0.1745], ["O", 0.3492, 0.242, 0.3975], ["O", 0.7542, 0.4673, 0.8822], ["Er", 0.0097, 0.6928, 0.1652], ["O", 0.0023, 0.9363, 0.6654], ["O", 0.1212, 0.3158, 0.4913], ["Nb", 0.8589, 0.3884, 0.3186], ["O", 0.066, 0.5492, 0.567], ["O", 0.5473, 0.7585, 0.6009], ["O", 0.2309, 0.1504, 0.7047], ["O", 0.5429, 0.6419, 0.3723], ["Er", 0.2785, 0.4867, 0.0224], ["O", 0.9734, 0.1766, 0.5917], ["O", 0.8412, 0.7396, 0.2017], ["O", 0.9037, 0.9419, 0.9234], ["O", 0.2007, 0.3859, 0.2598], ["Nb", 0.9423, 0.7815, 0.8797], ["O", 0.295, 0.4713, 0.5681], ["O", 0.6731, 0.0006, 0.1946], ["O", 0.1275, 0.6918, 0.3238], ["Er", 0.4533, 0.8065, 0.7589], ["O", 0.9854, 0.5037, 0.2831], ["O", 0.3827, 0.8494, 0.2852], ["Er", 0.1983, 0.9559, 0.6419], ["O", 0.7869, 0.1831, 0.9914], ["O", 0.6135, 0.2388, 0.1128], ["Nb", 0.4592, 0.4042, 0.7991], ["O", 0.3018, 0.4224, 0.813], ["O", 0.9499, 0.2687, 0.8307], ["O", 0.0323, 0.8873, 0.2498], ["O", 0.4454, 0.5317, 0.9343], ["O", 0.1529, 0.7804, 0.5575], ["O", 0.0571, 0.1079, 0.9462], ["Er", 0.046, 0.1551, 0.403], ["O", 0.2337, 0.6445, 0.9152], ["O", 0.9871, 0.2821, 0.2666], ["O", 0.896, 0.0378, 0.4305], ["O", 0.2259, 0.8948, 0.8246], ["O", 0.2626, 0.9273, 0.0796], ["Er", 0.1512, 0.2525, 0.8549], ["Nb", 0.7519, 0.1322, 0.1559], ["Nb", 0.0528, 0.3924, 0.1491], ["Nb", 0.2945, 0.2426, 0.2475], ["O", 0.3782, 0.3401, 0.1276], ["Er", 0.9385, 0.4719, 0.8846], ["Nb", 0.4129, 0.6924, 0.2797], ["O", 0.7752, 0.2377, 0.2825], ["Er", 0.446, 0.936, 0.1213], ["O", 0.7609, 0.6606, 0.5559], ["Er", 0.8452, 0.9101, 0.2879], ["O", 0.386, 0.9604, 0.6781], ["Er", 0.4388, 0.5935, 0.5474], ["O", 0.0514, 0.7114, 0.7794], ["O", 0.3328, 0.2194, 0.9276], ["Er", 0.983, 0.3766, 0.621], ["O", 0.543, 0.3246, 0.9191], ["O", 0.7493, 0.9281, 0.5853], ["O", 0.9076, 0.3959, 0.0694], ["O", 0.1098, 0.5433, 0.0961], ["O", 0.1691, 0.1376, 0.236], ["O", 0.3246, 0.6168, 0.3914], ["Nb", 0.8979, 0.1204, 0.891], ["O", 0.488, 0.0611, 0.966], ["O", 0.1469, 0.3314, 0.0308], ["O", 0.4439, 0.2697, 0.6935], ["Nb", 0.6808, 0.7952, 0.5202], ["Nb", 0.2341, 0.8082, 0.9557], ["Er", 0.7138, 0.5893, 0.7485], ["O", 0.5417, 0.5022, 0.6962], ["O", 0.0915, 0.4247, 0.7794], ["O", 0.8972, 0.0579, 0.162], ["O", 0.9169, 0.654, 0.9776], ["Nb", 0.8933, 0.0317, 0.6024]]}, "run_times": ["r²SCAN and HSE06 on the channel's crystal in our DFT code (4 atoms): 11 s on 16 vCPUs (Intel Xeon).", "melt, quench and vibrations of the glass with PET-MAD, 6 runs (99 atoms): 992 to 2,217 s each on 4 vCPUs (AMD EPYC, Intel Xeon).", "r²SCAN relaxation of the glass in our DFT code, 6 runs (99 atoms): 224 to 645 s each on 16 vCPUs (AMD EPYC, Intel Xeon).", "levels of the glass in our DFT code, once with HSE06 and twice with dielectric-dependent PBE0, 6 runs (99 atoms): 274 to 378 s each on 16 vCPUs (AMD EPYC).", "melt and quench of the insulator on the channel with PET-MAD, 10 runs (281 atoms): 888 to 5,914 s each on 16 vCPUs (AMD EPYC, Intel Xeon).", "r²SCAN relaxation of the stack in our DFT code, 10 runs (371 atoms): 535 to 1,474 s each on 16 vCPUs (AMD EPYC, Intel Xeon)."]}